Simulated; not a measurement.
{"material": "amorphous Tb₀.₆Si₀.₄O₁.₇ on GaN", "family": "amorphous insulators on GaN and silicon carbide", "design": {"channel": "GaN", "host": "Tb", "guest": "Si", "share": 0.4, "nitrogen": 0}, "what": "one periodic stack of amorphous Tb₀.₆Si₀.₄O₁.₇ and GaN(0001), with two interfaces", "formula": "Ga120Tb24H18N120O77Si16", "method": "Quenched from the melt with the learned potential PET-MAD, and partly relaxed in r²SCAN (our DFT code) with the channel's inner planes held. The barriers use this stack's line-up, HSE06 edges for the channel, and dielectric-dependent PBE0 edges for the vibrating glass. The channel is two mirrored halves, whose backs are capped with hydrogen and face each other across a gap.", "check_against_measurements": {"summary": "Barriers for holes were compared with 18 photoemission values from three groups, mostly of simple oxides on GaN. A change of insulator within one group's values was 0.63 eV off, against 1.03 eV for predicting no change, but among the metal oxides alone it was hardly better than predicting no change. Barriers for electrons failed the same check (1.6 eV off, no better than no change), and oxynitrides, the interface's own dipole and the other properties are unchecked.", "properties": {"barrier for holes": {"bar": "missed, with an error in a change of 0.63 eV, where 0.5 was allowed and predicting no change gives 1.03", "least_change_taken_as_resolved": "0.65 eV"}}, "failed": {"barrier for electrons": "an error in a change of 1.63 eV, against a bar of 0.50 and 1.60 for predicting no change"}}, "known_limit": "Against 12 measured cases on GaN and SiC, ten of this method's conduction edges were within about 0.8 eV, as often high as low. MgO's was about 3 eV too low, and that of an oxide of Al and Ti 1.5 eV too high. So a change in the barrier for electrons between insulators was no better than predicting none. Where our DFT code holds a lanthanide's 4f shell in the core, it uses pslibrary's PAW files with an added f projector. That projector was set by agreement with VASP, so a repeat in VASP isn't wholly independent.", "caveats": ["The learned potential treated Tb as Y. DFT has Tb with its 4f shell in the core, so the edges leave out any 4f levels.", "By our own rule, a cell is partly crystallised if its cations' strongest Bragg peak is over half a perfect crystal's. Glassy ones have 0.15 to 0.4 of it, and some lie between.", "The hybrid's gaps of these glasses can miss those of real films by about 2 eV either way. Silica's is 9.9 eV against a measured 8.9 (Afanas'ev and Stesmans, 2000), and MgO's barriers on GaN are 2.3 eV for holes and 0.1 for electrons, against a measured 1.2 and 2.8 (Supardan and colleagues, 2019)."], "quench_ps": 13.8, "partly_crystallised": false, "strongest_bragg_peak_of_the_cations": 0.197, "barriers_ev": {"electrons": 2.994, "holes": 0.462}, "r2scan_gap_at_one_k_point_ev": 1.713, "largest_force_left_ev_angstrom": 0.119, "structure_from_learned_potential": {"lattice_angstrom": [[9.567, 5.524, 0.0], [-9.567, 5.524, 0.0], [0.0, 0.0, 46.317]], "sites_fractional": [["Ga", 0.0023, 0.4991, 0.6118], ["Ga", 0.1715, 0.8324, 0.6078], ["Ga", 0.0018, 0.9983, 0.6045], ["Ga", 0.1674, 0.3298, 0.603], ["Ga", 0.3335, 0.6679, 0.6066], ["Ga", 0.3328, 0.1637, 0.6049], ["Ga", 0.5011, 0.4959, 0.6076], ["Ga", 0.666, 0.8303, 0.5985], ["Ga", 0.5025, 0.003, 0.6028], ["Ga", 0.6693, 0.3345, 0.6035], ["Ga", 0.8371, 0.6644, 0.6094], ["Ga", 0.8374, 0.1686, 0.6038], ["N", 0.1661, 0.6632, 0.593], ["N", 0.3344, 0.9983, 0.5914], ["N", 0.1662, 0.1633, 0.5899], ["N", 0.3366, 0.5012, 0.5927], ["N", 0.5007, 0.8336, 0.5913], ["N", 0.4999, 0.3315, 0.5918], ["N", 0.669, 0.6641, 0.593], ["N", 0.8336, 0.9982, 0.5916], ["N", 0.6698, 0.1673, 0.5901], ["N", 0.8382, 0.5012, 0.593], ["N", 0.0018, 0.8309, 0.5934], ["N", 0.0026, 0.3357, 0.5923], ["Ga", 0.1654, 0.6654, 0.5509], ["Ga", 0.3321, 0.9993, 0.5494], ["Ga", 0.1669, 0.1663, 0.5487], ["Ga", 0.3343, 0.5007, 0.5501], ["Ga", 0.4981, 0.8328, 0.5485], ["Ga", 0.4996, 0.3329, 0.5496], ["Ga", 0.6674, 0.6638, 0.5496], ["Ga", 0.8351, 0.0014, 0.5486], ["Ga", 0.667, 0.1672, 0.5486], ["Ga", 0.8357, 0.501, 0.5507], ["Ga", 0.0004, 0.8321, 0.5506], ["Ga", 0.0007, 0.3357, 0.55], ["N", 0.0, 0.5, 0.5359], ["N", 0.1667, 0.8333, 0.5359], ["N", 0.0, 0.0, 0.5359], ["N", 0.1667, 0.3333, 0.5359], ["N", 0.3333, 0.6667, 0.5359], ["N", 0.3333, 0.1667, 0.5359], ["N", 0.5, 0.5, 0.5359], ["N", 0.6667, 0.8333, 0.5359], ["N", 0.5, 0.0, 0.5359], ["N", 0.6667, 0.3333, 0.5359], ["N", 0.8333, 0.6667, 0.5359], ["N", 0.8333, 0.1667, 0.5359], ["Ga", 0.0, 0.5, 0.4936], ["Ga", 0.1667, 0.8333, 0.4936], ["Ga", 0.0, 0.0, 0.4936], ["Ga", 0.1667, 0.3333, 0.4936], ["Ga", 0.3333, 0.6667, 0.4936], ["Ga", 0.3333, 0.1667, 0.4936], ["Ga", 0.5, 0.5, 0.4936], ["Ga", 0.6667, 0.8333, 0.4936], ["Ga", 0.5, 0.0, 0.4936], ["Ga", 0.6667, 0.3333, 0.4936], ["Ga", 0.8333, 0.6667, 0.4936], ["Ga", 0.8333, 0.1667, 0.4936], ["N", 0.1667, 0.6667, 0.4798], ["N", 0.3333, 1.0, 0.4798], ["N", 0.1667, 0.1667, 0.4798], ["N", 0.3333, 0.5, 0.4798], ["N", 0.5, 0.8333, 0.4798], ["N", 0.5, 0.3333, 0.4798], ["N", 0.6667, 0.6667, 0.4798], ["N", 0.8333, 1.0, 0.4798], ["N", 0.6667, 0.1667, 0.4798], ["N", 0.8333, 0.5, 0.4798], ["N", 0.0, 0.8333, 0.4798], ["N", 1.0, 0.3333, 0.4798], ["Ga", 0.1667, 0.6667, 0.4376], ["Ga", 0.3333, 1.0, 0.4376], ["Ga", 0.1667, 0.1667, 0.4376], ["Ga", 0.3333, 0.5, 0.4376], ["Ga", 0.5, 0.8333, 0.4376], ["Ga", 0.5, 0.3333, 0.4376], ["Ga", 0.6667, 0.6667, 0.4376], ["Ga", 0.8333, 1.0, 0.4376], ["Ga", 0.6667, 0.1667, 0.4376], ["Ga", 0.8333, 0.5, 0.4376], ["Ga", 0.0, 0.8333, 0.4376], ["Ga", 1.0, 0.3333, 0.4376], ["N", 0.0, 0.5, 0.4237], ["N", 0.1667, 0.8333, 0.4237], ["N", 0.0, 0.0, 0.4237], ["N", 0.1667, 0.3333, 0.4237], ["N", 0.3333, 0.6667, 0.4237], ["N", 0.3333, 0.1667, 0.4237], ["N", 0.5, 0.5, 0.4237], ["N", 0.6667, 0.8333, 0.4237], ["N", 0.5, 0.0, 0.4237], ["N", 0.6667, 0.3333, 0.4237], ["N", 0.8333, 0.6667, 0.4237], ["N", 0.8333, 0.1667, 0.4237], ["Ga", 0.0, 0.5, 0.3815], ["Ga", 0.1667, 0.8333, 0.3815], ["Ga", 0.0, 0.0, 0.3815], ["Ga", 0.1667, 0.3333, 0.3815], ["Ga", 0.3333, 0.6667, 0.3815], ["Ga", 0.3333, 0.1667, 0.3815], ["Ga", 0.5, 0.5, 0.3815], ["Ga", 0.6667, 0.8333, 0.3815], ["Ga", 0.5, 0.0, 0.3815], ["Ga", 0.6667, 0.3333, 0.3815], ["Ga", 0.8333, 0.6667, 0.3815], ["Ga", 0.8333, 0.1667, 0.3815], ["N", 0.1667, 0.6667, 0.3677], ["N", 0.3333, 1.0, 0.3677], ["N", 0.1667, 0.1667, 0.3677], ["N", 0.3333, 0.5, 0.3677], ["N", 0.5, 0.8333, 0.3677], ["N", 0.5, 0.3333, 0.3677], ["N", 0.6667, 0.6667, 0.3677], ["N", 0.8333, 1.0, 0.3677], ["N", 0.6667, 0.1667, 0.3677], ["N", 0.8333, 0.5, 0.3677], ["N", 0.0, 0.8333, 0.3677], ["N", 1.0, 0.3333, 0.3677], ["H", 0.3333, 1.0, 0.3456], ["H", 0.1667, 0.1667, 0.3456], ["H", 0.3333, 0.5, 0.3456], ["H", 0.5, 0.8333, 0.3456], ["H", 0.6667, 0.6667, 0.3456], ["H", 0.6667, 0.1667, 0.3456], ["H", 0.8333, 0.5, 0.3456], ["H", 0.0, 0.8333, 0.3456], ["H", 1.0, 0.3333, 0.3456], ["Ga", 0.9986, 0.5025, 0.0004], ["Ga", 0.1582, 0.8328, 1.0], ["Ga", 0.9988, 0.0084, 0.0023], ["Ga", 0.1659, 0.3399, 0.004], ["Ga", 0.3364, 0.6714, 0.997], ["Ga", 0.3272, 0.1665, 0.0007], ["Ga", 0.4981, 0.5036, 0.9981], ["Ga", 0.6711, 0.837, 0.9985], ["Ga", 0.4932, 0.0012, 0.9993], ["Ga", 0.6639, 0.332, 0.0018], ["Ga", 0.8266, 0.6649, 0.0036], ["Ga", 0.833, 0.1704, 0.9973], ["N", 0.1662, 0.6677, 0.0127], ["N", 0.3255, 0.9999, 0.014], ["N", 0.1662, 0.1711, 0.0156], ["N", 0.3347, 0.5063, 0.0137], ["N", 0.502, 0.8375, 0.0125], ["N", 0.4966, 0.3335, 0.0127], ["N", 0.6615, 0.6662, 0.0146], ["N", 0.8324, 0.0068, 0.0137], ["N", 0.6646, 0.1661, 0.0131], ["N", 0.8314, 0.4985, 0.0149], ["N", 0.9933, 0.8367, 0.0142], ["N", 0.9955, 0.3362, 0.014], ["Ga", 0.1676, 0.6667, 0.0554], ["Ga", 0.3327, 1.0, 0.056], ["Ga", 0.167, 0.1669, 0.0572], ["Ga", 0.3349, 0.5024, 0.0559], ["Ga", 0.5004, 0.8337, 0.055], ["Ga", 0.4994, 0.3339, 0.0557], ["Ga", 0.6651, 0.6668, 0.0563], ["Ga", 0.8323, 0.0008, 0.0558], ["Ga", 0.6667, 0.1658, 0.0556], ["Ga", 0.8336, 0.4994, 0.0569], ["Ga", 0.9999, 0.8341, 0.0565], ["Ga", 0.9981, 0.3331, 0.0562], ["N", 0.0, 0.5, 0.0699], ["N", 0.1667, 0.8333, 0.0699], ["N", 0.0, 0.0, 0.0699], ["N", 0.1667, 0.3333, 0.0699], ["N", 0.3333, 0.6667, 0.0699], ["N", 0.3333, 0.1667, 0.0699], ["N", 0.5, 0.5, 0.0699], ["N", 0.6667, 0.8333, 0.0699], ["N", 0.5, 0.0, 0.0699], ["N", 0.6667, 0.3333, 0.0699], ["N", 0.8333, 0.6667, 0.0699], ["N", 0.8333, 0.1667, 0.0699], ["Ga", 0.0, 0.5, 0.1121], ["Ga", 0.1667, 0.8333, 0.1121], ["Ga", 0.0, 0.0, 0.1121], ["Ga", 0.1667, 0.3333, 0.1121], ["Ga", 0.3333, 0.6667, 0.1121], ["Ga", 0.3333, 0.1667, 0.1121], ["Ga", 0.5, 0.5, 0.1121], ["Ga", 0.6667, 0.8333, 0.1121], ["Ga", 0.5, 0.0, 0.1121], ["Ga", 0.6667, 0.3333, 0.1121], ["Ga", 0.8333, 0.6667, 0.1121], ["Ga", 0.8333, 0.1667, 0.1121], ["N", 0.1667, 0.6667, 0.126], ["N", 0.3333, 1.0, 0.126], ["N", 0.1667, 0.1667, 0.126], ["N", 0.3333, 0.5, 0.126], ["N", 0.5, 0.8333, 0.126], ["N", 0.5, 0.3333, 0.126], ["N", 0.6667, 0.6667, 0.126], ["N", 0.8333, 1.0, 0.126], ["N", 0.6667, 0.1667, 0.126], ["N", 0.8333, 0.5, 0.126], ["N", 0.0, 0.8333, 0.126], ["N", 1.0, 0.3333, 0.126], ["Ga", 0.1667, 0.6667, 0.1682], ["Ga", 0.3333, 1.0, 0.1682], ["Ga", 0.1667, 0.1667, 0.1682], ["Ga", 0.3333, 0.5, 0.1682], ["Ga", 0.5, 0.8333, 0.1682], ["Ga", 0.5, 0.3333, 0.1682], ["Ga", 0.6667, 0.6667, 0.1682], ["Ga", 0.8333, 1.0, 0.1682], ["Ga", 0.6667, 0.1667, 0.1682], ["Ga", 0.8333, 0.5, 0.1682], ["Ga", 0.0, 0.8333, 0.1682], ["Ga", 1.0, 0.3333, 0.1682], ["N", 0.0, 0.5, 0.182], ["N", 0.1667, 0.8333, 0.182], ["N", 0.0, 0.0, 0.182], ["N", 0.1667, 0.3333, 0.182], ["N", 0.3333, 0.6667, 0.182], ["N", 0.3333, 0.1667, 0.182], ["N", 0.5, 0.5, 0.182], ["N", 0.6667, 0.8333, 0.182], ["N", 0.5, 0.0, 0.182], ["N", 0.6667, 0.3333, 0.182], ["N", 0.8333, 0.6667, 0.182], ["N", 0.8333, 0.1667, 0.182], ["Ga", 0.0, 0.5, 0.2243], ["Ga", 0.1667, 0.8333, 0.2243], ["Ga", 0.0, 0.0, 0.2243], ["Ga", 0.1667, 0.3333, 0.2243], ["Ga", 0.3333, 0.6667, 0.2243], ["Ga", 0.3333, 0.1667, 0.2243], ["Ga", 0.5, 0.5, 0.2243], ["Ga", 0.6667, 0.8333, 0.2243], ["Ga", 0.5, 0.0, 0.2243], ["Ga", 0.6667, 0.3333, 0.2243], ["Ga", 0.8333, 0.6667, 0.2243], ["Ga", 0.8333, 0.1667, 0.2243], ["N", 0.1667, 0.6667, 0.2381], ["N", 0.3333, 1.0, 0.2381], ["N", 0.1667, 0.1667, 0.2381], ["N", 0.3333, 0.5, 0.2381], ["N", 0.5, 0.8333, 0.2381], ["N", 0.5, 0.3333, 0.2381], ["N", 0.6667, 0.6667, 0.2381], ["N", 0.8333, 1.0, 0.2381], ["N", 0.6667, 0.1667, 0.2381], ["N", 0.8333, 0.5, 0.2381], ["N", 0.0, 0.8333, 0.2381], ["N", 1.0, 0.3333, 0.2381], ["H", 0.3333, 1.0, 0.2601], ["H", 0.1667, 0.1667, 0.2601], ["H", 0.3333, 0.5, 0.2601], ["H", 0.5, 0.8333, 0.2601], ["H", 0.6667, 0.6667, 0.2601], ["H", 0.6667, 0.1667, 0.2601], ["H", 0.8333, 0.5, 0.2601], ["H", 0.0, 0.8333, 0.2601], ["H", 1.0, 0.3333, 0.2601], ["Si", 0.6018, 0.6823, 0.7166], ["Tb", 0.6276, 0.6786, 0.8449], ["Tb", 0.0792, 0.5596, 0.783], ["O", 0.6909, 0.1727, 0.6875], ["Si", 0.826, 0.4984, 0.9496], ["O", 0.4416, 0.5601, 0.7073], ["Tb", 0.346, 0.8778, 0.7585], ["Tb", 0.1928, 0.2829, 0.8633], ["Si", 0.9025, 0.7528, 0.7855], ["O", 0.0303, 0.6241, 0.8297], ["O", 0.0292, 0.0433, 0.9612], ["O", 0.2296, 0.9979, 0.7557], ["O", 0.1559, 0.1569, 0.6895], ["O", 0.5589, 0.2861, 0.7747], ["O", 0.5371, 0.9001, 0.9162], ["O", 0.1444, 0.2276, 0.9161], ["Tb", 0.947, 0.3578, 0.6947], ["O", 0.5152, 0.1838, 0.904], ["O", 0.2458, 0.6566, 0.7505], ["O", 0.5007, 0.505, 0.9587], ["O", 0.7786, 0.8937, 0.8293], ["O", 0.1763, 0.3057, 0.6427], ["O", 0.6653, 0.3062, 0.6435], ["O", 0.0079, 0.0324, 0.644], ["Tb", 0.7021, 0.1912, 0.7848], ["O", 0.239, 0.7953, 0.8005], ["Tb", 0.8041, 0.4777, 0.8302], ["O", 0.328, 0.1512, 0.8113], ["Tb", 0.4452, 0.1218, 0.8581], ["O", 0.5284, 0.7335, 0.8786], ["O", 0.9783, 0.9348, 0.8676], ["O", 0.0075, 0.4978, 0.6509], ["O", 0.3002, 0.1921, 0.9596], ["Tb", 0.751, 0.4704, 0.747], ["Tb", 0.3708, 0.8548, 0.6733], ["O", 0.4276, 0.4123, 0.7913], ["Si", 0.4681, 0.2929, 0.8012], ["O", 0.2525, 0.1228, 0.8744], ["Tb", 0.8908, 0.97, 0.6893], ["O", 0.1276, 0.821, 0.9613], ["O", 0.9643, 0.4877, 0.9577], ["Si", 0.4635, 0.8363, 0.8835], ["O", 0.0016, 0.8699, 0.6991], ["Si", 0.591, 0.1812, 0.7137], ["O", 0.367, 0.6889, 0.6458], ["O", 0.0505, 0.1294, 0.8291], ["O", 0.4549, 0.0249, 0.7145], ["Si", 0.6733, 0.1682, 0.6531], ["O", 0.6817, 0.3546, 0.9597], ["O", 0.9497, 0.6682, 0.764], ["Si", 0.1316, 0.9577, 0.8761], ["Si", 0.914, 0.0098, 0.8464], ["Si", 0.375, 0.5097, 0.8088], ["O", 0.8649, 0.0941, 0.8678], ["Si", 0.8812, 0.25, 0.8698], ["O", 0.8089, 0.2833, 0.8435], ["Tb", 0.2604, 0.477, 0.741], ["O", 0.034, 0.8474, 0.8091], ["O", 0.5305, 0.0263, 0.6433], ["O", 0.1469, 0.321, 0.9643], ["O", 0.3511, 0.6888, 0.9575], ["O", 0.765, 0.6398, 0.8037], ["Si", 0.9691, 0.2075, 0.7486], ["O", 0.8324, 0.6515, 0.6485], ["Tb", 0.3256, 0.4994, 0.6675], ["Tb", 0.0145, 0.6952, 0.6788], ["O", 0.5557, 0.4937, 0.9021], ["O", 0.1666, 0.4526, 0.6983], ["Tb", 0.1258, 0.0673, 0.7857], ["O", 0.8374, 0.1868, 0.9576], ["Tb", 0.5523, 0.6976, 0.9311], ["O", 0.3009, 0.7521, 0.893], ["O", 0.2141, 0.8103, 0.7034], ["O", 0.8933, 0.8829, 0.7719], ["Tb", 0.4894, 0.3244, 0.9326], ["O", 0.4692, 0.0234, 0.961], ["O", 0.5479, 0.2955, 0.7051], ["O", 0.6726, 0.8062, 0.6925], ["O", 0.5669, 0.3209, 0.8305], ["O", 0.8199, 0.2542, 0.9018], ["O", 0.0486, 0.3557, 0.8771], ["O", 0.7126, 0.8307, 0.9608], ["O", 0.7581, 0.5927, 0.8641], ["Tb", 0.6438, 0.1147, 0.9296], ["O", 0.861, 0.4967, 0.7027], ["Tb", 0.9527, 0.8403, 0.9393], ["O", 0.6862, 0.5953, 0.7178], ["Si", 0.1583, 0.1926, 0.9493], ["O", 0.9125, 0.1468, 0.7159], ["O", 0.7688, 0.7338, 0.9112], ["Tb", 0.3007, 0.8368, 0.9347], ["O", 0.5036, 0.9637, 0.8615], ["O", 0.2917, 0.1421, 0.6435], ["O", 0.8069, 0.5136, 0.9152], ["O", 0.1193, 0.216, 0.7549], ["O", 0.7088, 0.2424, 0.7386], ["Si", 0.1314, 0.789, 0.8242], ["Tb", 0.682, 0.8712, 0.7824], ["O", 0.1952, 0.8297, 0.6464], ["Tb", 0.2196, 0.0136, 0.7112], ["O", 0.1199, 0.892, 0.9076], ["Si", 0.7242, 0.583, 0.8977], ["O", 0.5039, 0.4843, 0.6467], ["O", 0.2324, 0.4814, 0.7938], ["O", 0.0125, 0.3742, 0.7472], ["O", 0.8505, 0.1176, 0.773], ["O", 0.8441, 0.4182, 0.7878], ["O", 0.5052, 0.6712, 0.808], ["O", 0.3645, 0.4597, 0.8425], ["O", 0.1959, 0.8922, 0.8524], ["Si", 0.1634, 0.1595, 0.6553], ["O", 0.813, 0.166, 0.6433], ["Tb", 0.6612, 0.4777, 0.6759], ["Tb", 0.0096, 0.3383, 0.9284], ["O", 0.8346, 0.6362, 0.9638], ["O", 0.5828, 0.7367, 0.7473], ["O", 0.5511, 0.9707, 0.78]]}, "structure_after_r2scan": {"lattice_angstrom": [[9.567, 5.524, 0.0], [-9.567, 5.524, 0.0], [0.0, 0.0, 46.317]], "sites_fractional": [["Ga", 0.0037, 0.4991, 0.6117], ["Ga", 0.1708, 0.8311, 0.6084], ["Ga", 0.0033, 0.9983, 0.6047], ["Ga", 0.1675, 0.329, 0.6032], ["Ga", 0.3351, 0.6692, 0.6066], ["Ga", 0.3342, 0.1636, 0.6045], ["Ga", 0.5036, 0.4953, 0.6067], ["Ga", 0.6664, 0.8302, 0.5986], ["Ga", 0.5032, 0.003, 0.6036], ["Ga", 0.67, 0.3341, 0.6044], ["Ga", 0.8369, 0.6637, 0.6103], ["Ga", 0.8376, 0.1681, 0.6045], ["N", 0.1671, 0.6634, 0.593], ["N", 0.3347, 0.9971, 0.5916], ["N", 0.1673, 0.1633, 0.5898], ["N", 0.3372, 0.5011, 0.5928], ["N", 0.5018, 0.8348, 0.5912], ["N", 0.5016, 0.33, 0.5914], ["N", 0.6706, 0.6648, 0.5926], ["N", 0.835, 0.9985, 0.5918], ["N", 0.6705, 0.1672, 0.5905], ["N", 0.8383, 0.5007, 0.5933], ["N", 0.0018, 0.8302, 0.5936], ["N", 0.0026, 0.3344, 0.5923], ["Ga", 0.1655, 0.6655, 0.5511], ["Ga", 0.3322, 0.9989, 0.5498], ["Ga", 0.167, 0.1663, 0.5488], ["Ga", 0.3342, 0.5007, 0.5503], ["Ga", 0.4982, 0.8332, 0.5488], ["Ga", 0.5001, 0.3326, 0.5496], ["Ga", 0.6679, 0.6641, 0.5497], ["Ga", 0.8353, 0.0017, 0.5489], ["Ga", 0.6671, 0.1674, 0.5491], ["Ga", 0.8355, 0.5009, 0.5511], ["Ga", 0.0003, 0.8318, 0.551], ["Ga", 0.0006, 0.3355, 0.5502], ["N", 0.0, 0.5, 0.5359], ["N", 0.1667, 0.8333, 0.5359], ["N", 0.0, 0.0, 0.5359], ["N", 0.1667, 0.3333, 0.5359], ["N", 0.3333, 0.6667, 0.5359], ["N", 0.3333, 0.1667, 0.5359], ["N", 0.5, 0.5, 0.5359], ["N", 0.6667, 0.8333, 0.5359], ["N", 0.5, 0.0, 0.5359], ["N", 0.6667, 0.3333, 0.5359], ["N", 0.8333, 0.6667, 0.5359], ["N", 0.8333, 0.1667, 0.5359], ["Ga", 0.0, 0.5, 0.4936], ["Ga", 0.1667, 0.8333, 0.4936], ["Ga", 0.0, 0.0, 0.4936], ["Ga", 0.1667, 0.3333, 0.4936], ["Ga", 0.3333, 0.6667, 0.4936], ["Ga", 0.3333, 0.1667, 0.4936], ["Ga", 0.5, 0.5, 0.4936], ["Ga", 0.6667, 0.8333, 0.4936], ["Ga", 0.5, 0.0, 0.4936], ["Ga", 0.6667, 0.3333, 0.4936], ["Ga", 0.8333, 0.6667, 0.4936], ["Ga", 0.8333, 0.1667, 0.4936], ["N", 0.1667, 0.6667, 0.4798], ["N", 0.3333, 1.0, 0.4798], ["N", 0.1667, 0.1667, 0.4798], ["N", 0.3333, 0.5, 0.4798], ["N", 0.5, 0.8333, 0.4798], ["N", 0.5, 0.3333, 0.4798], ["N", 0.6667, 0.6667, 0.4798], ["N", 0.8333, 1.0, 0.4798], ["N", 0.6667, 0.1667, 0.4798], ["N", 0.8333, 0.5, 0.4798], ["N", 0.0, 0.8333, 0.4798], ["N", 1.0, 0.3333, 0.4798], ["Ga", 0.1667, 0.6667, 0.4376], ["Ga", 0.3333, 1.0, 0.4376], ["Ga", 0.1667, 0.1667, 0.4376], ["Ga", 0.3333, 0.5, 0.4376], ["Ga", 0.5, 0.8333, 0.4376], ["Ga", 0.5, 0.3333, 0.4376], ["Ga", 0.6667, 0.6667, 0.4376], ["Ga", 0.8333, 1.0, 0.4376], ["Ga", 0.6667, 0.1667, 0.4376], ["Ga", 0.8333, 0.5, 0.4376], ["Ga", 0.0, 0.8333, 0.4376], ["Ga", 1.0, 0.3333, 0.4376], ["N", 0.0, 0.5, 0.4237], ["N", 0.1667, 0.8333, 0.4237], ["N", 0.0, 0.0, 0.4237], ["N", 0.1667, 0.3333, 0.4237], ["N", 0.3333, 0.6667, 0.4237], ["N", 0.3333, 0.1667, 0.4237], ["N", 0.5, 0.5, 0.4237], ["N", 0.6667, 0.8333, 0.4237], ["N", 0.5, 0.0, 0.4237], ["N", 0.6667, 0.3333, 0.4237], ["N", 0.8333, 0.6667, 0.4237], ["N", 0.8333, 0.1667, 0.4237], ["Ga", 0.0, 0.5, 0.3815], ["Ga", 0.1667, 0.8333, 0.3815], ["Ga", 0.0, 0.0, 0.3815], ["Ga", 0.1667, 0.3333, 0.3815], ["Ga", 0.3333, 0.6667, 0.3815], ["Ga", 0.3333, 0.1667, 0.3815], ["Ga", 0.5, 0.5, 0.3815], ["Ga", 0.6667, 0.8333, 0.3815], ["Ga", 0.5, 0.0, 0.3815], ["Ga", 0.6667, 0.3333, 0.3815], ["Ga", 0.8333, 0.6667, 0.3815], ["Ga", 0.8333, 0.1667, 0.3815], ["N", 0.1667, 0.6667, 0.3677], ["N", 0.3333, 1.0, 0.3677], ["N", 0.1667, 0.1667, 0.3677], ["N", 0.3333, 0.5, 0.3677], ["N", 0.5, 0.8333, 0.3677], ["N", 0.5, 0.3333, 0.3677], ["N", 0.6667, 0.6667, 0.3677], ["N", 0.8333, 1.0, 0.3677], ["N", 0.6667, 0.1667, 0.3677], ["N", 0.8333, 0.5, 0.3677], ["N", 0.0, 0.8333, 0.3677], ["N", 1.0, 0.3333, 0.3677], ["H", 0.3333, 1.0, 0.3456], ["H", 0.1667, 0.1667, 0.3456], ["H", 0.3333, 0.5, 0.3456], ["H", 0.5, 0.8333, 0.3456], ["H", 0.6667, 0.6667, 0.3456], ["H", 0.6667, 0.1667, 0.3456], ["H", 0.8333, 0.5, 0.3456], ["H", 0.0, 0.8333, 0.3456], ["H", 1.0, 0.3333, 0.3456], ["Ga", 0.9994, 0.5013, 0.0001], ["Ga", 0.1588, 0.832, 0.0004], ["Ga", 0.9988, 0.0073, 0.0021], ["Ga", 0.1658, 0.339, 0.0033], ["Ga", 0.3365, 0.6699, 0.9972], ["Ga", 0.3275, 0.1659, 0.0006], ["Ga", 0.4984, 0.5022, 0.9978], ["Ga", 0.6711, 0.8361, 0.9983], ["Ga", 0.493, 0.9998, 0.9994], ["Ga", 0.6639, 0.3309, 0.0019], ["Ga", 0.8272, 0.6638, 0.0034], ["Ga", 0.8335, 0.1695, 0.9969], ["N", 0.1664, 0.6665, 0.013], ["N", 0.326, 0.9999, 0.0142], ["N", 0.1663, 0.1706, 0.0154], ["N", 0.3348, 0.5044, 0.0136], ["N", 0.5023, 0.8366, 0.0127], ["N", 0.4969, 0.3326, 0.0129], ["N", 0.6621, 0.6652, 0.0144], ["N", 0.833, 0.0062, 0.0136], ["N", 0.6652, 0.1653, 0.013], ["N", 0.8321, 0.4976, 0.0149], ["N", 0.993, 0.8359, 0.0143], ["N", 0.9959, 0.3352, 0.0139], ["Ga", 0.1674, 0.6663, 0.0554], ["Ga", 0.3328, 0.0001, 0.056], ["Ga", 0.1669, 0.167, 0.057], ["Ga", 0.3347, 0.502, 0.0557], ["Ga", 0.5004, 0.8335, 0.0549], ["Ga", 0.4993, 0.3338, 0.0557], ["Ga", 0.6651, 0.6666, 0.056], ["Ga", 0.8323, 0.0008, 0.0556], ["Ga", 0.6668, 0.1656, 0.0554], ["Ga", 0.8337, 0.4994, 0.0568], ["Ga", 0.9995, 0.8341, 0.0564], ["Ga", 0.9982, 0.333, 0.056], ["N", 0.0, 0.5, 0.0699], ["N", 0.1667, 0.8333, 0.0699], ["N", 0.0, 0.0, 0.0699], ["N", 0.1667, 0.3333, 0.0699], ["N", 0.3333, 0.6667, 0.0699], ["N", 0.3333, 0.1667, 0.0699], ["N", 0.5, 0.5, 0.0699], ["N", 0.6667, 0.8333, 0.0699], ["N", 0.5, 0.0, 0.0699], ["N", 0.6667, 0.3333, 0.0699], ["N", 0.8333, 0.6667, 0.0699], ["N", 0.8333, 0.1667, 0.0699], ["Ga", 0.0, 0.5, 0.1121], ["Ga", 0.1667, 0.8333, 0.1121], ["Ga", 0.0, 0.0, 0.1121], ["Ga", 0.1667, 0.3333, 0.1121], ["Ga", 0.3333, 0.6667, 0.1121], ["Ga", 0.3333, 0.1667, 0.1121], ["Ga", 0.5, 0.5, 0.1121], ["Ga", 0.6667, 0.8333, 0.1121], ["Ga", 0.5, 0.0, 0.1121], ["Ga", 0.6667, 0.3333, 0.1121], ["Ga", 0.8333, 0.6667, 0.1121], ["Ga", 0.8333, 0.1667, 0.1121], ["N", 0.1667, 0.6667, 0.126], ["N", 0.3333, 1.0, 0.126], ["N", 0.1667, 0.1667, 0.126], ["N", 0.3333, 0.5, 0.126], ["N", 0.5, 0.8333, 0.126], ["N", 0.5, 0.3333, 0.126], ["N", 0.6667, 0.6667, 0.126], ["N", 0.8333, 1.0, 0.126], ["N", 0.6667, 0.1667, 0.126], ["N", 0.8333, 0.5, 0.126], ["N", 0.0, 0.8333, 0.126], ["N", 1.0, 0.3333, 0.126], ["Ga", 0.1667, 0.6667, 0.1682], ["Ga", 0.3333, 1.0, 0.1682], ["Ga", 0.1667, 0.1667, 0.1682], ["Ga", 0.3333, 0.5, 0.1682], ["Ga", 0.5, 0.8333, 0.1682], ["Ga", 0.5, 0.3333, 0.1682], ["Ga", 0.6667, 0.6667, 0.1682], ["Ga", 0.8333, 1.0, 0.1682], ["Ga", 0.6667, 0.1667, 0.1682], ["Ga", 0.8333, 0.5, 0.1682], ["Ga", 0.0, 0.8333, 0.1682], ["Ga", 1.0, 0.3333, 0.1682], ["N", 0.0, 0.5, 0.182], ["N", 0.1667, 0.8333, 0.182], ["N", 0.0, 0.0, 0.182], ["N", 0.1667, 0.3333, 0.182], ["N", 0.3333, 0.6667, 0.182], ["N", 0.3333, 0.1667, 0.182], ["N", 0.5, 0.5, 0.182], ["N", 0.6667, 0.8333, 0.182], ["N", 0.5, 0.0, 0.182], ["N", 0.6667, 0.3333, 0.182], ["N", 0.8333, 0.6667, 0.182], ["N", 0.8333, 0.1667, 0.182], ["Ga", 0.0, 0.5, 0.2243], ["Ga", 0.1667, 0.8333, 0.2243], ["Ga", 0.0, 0.0, 0.2243], ["Ga", 0.1667, 0.3333, 0.2243], ["Ga", 0.3333, 0.6667, 0.2243], ["Ga", 0.3333, 0.1667, 0.2243], ["Ga", 0.5, 0.5, 0.2243], ["Ga", 0.6667, 0.8333, 0.2243], ["Ga", 0.5, 0.0, 0.2243], ["Ga", 0.6667, 0.3333, 0.2243], ["Ga", 0.8333, 0.6667, 0.2243], ["Ga", 0.8333, 0.1667, 0.2243], ["N", 0.1667, 0.6667, 0.2381], ["N", 0.3333, 1.0, 0.2381], ["N", 0.1667, 0.1667, 0.2381], ["N", 0.3333, 0.5, 0.2381], ["N", 0.5, 0.8333, 0.2381], ["N", 0.5, 0.3333, 0.2381], ["N", 0.6667, 0.6667, 0.2381], ["N", 0.8333, 1.0, 0.2381], ["N", 0.6667, 0.1667, 0.2381], ["N", 0.8333, 0.5, 0.2381], ["N", 0.0, 0.8333, 0.2381], ["N", 1.0, 0.3333, 0.2381], ["H", 0.3333, 1.0, 0.2601], ["H", 0.1667, 0.1667, 0.2601], ["H", 0.3333, 0.5, 0.2601], ["H", 0.5, 0.8333, 0.2601], ["H", 0.6667, 0.6667, 0.2601], ["H", 0.6667, 0.1667, 0.2601], ["H", 0.8333, 0.5, 0.2601], ["H", 0.0, 0.8333, 0.2601], ["H", 1.0, 0.3333, 0.2601], ["Si", 0.6059, 0.6673, 0.7178], ["Tb", 0.601, 0.6356, 0.8482], ["Tb", 0.0874, 0.5493, 0.782], ["O", 0.6905, 0.1705, 0.6885], ["Si", 0.8258, 0.4939, 0.95], ["O", 0.4639, 0.5337, 0.7035], ["Tb", 0.3554, 0.8751, 0.7603], ["Tb", 0.1859, 0.2588, 0.8621], ["Si", 0.9077, 0.7339, 0.7834], ["O", 0.0296, 0.6056, 0.8297], ["O", 0.0301, 0.0421, 0.9612], ["O", 0.2323, 0.9886, 0.7596], ["O", 0.1694, 0.1649, 0.6895], ["O", 0.5698, 0.2662, 0.7826], ["O", 0.5298, 0.8874, 0.916], ["O", 0.1457, 0.2235, 0.9157], ["Tb", 0.9642, 0.3631, 0.6941], ["O", 0.5135, 0.1727, 0.9046], ["O", 0.26, 0.6567, 0.7502], ["O", 0.5026, 0.5013, 0.9585], ["O", 0.7695, 0.8541, 0.8312], ["O", 0.1766, 0.3044, 0.6427], ["O", 0.667, 0.3055, 0.6444], ["O", 0.0138, 0.0317, 0.6443], ["Tb", 0.7221, 0.1728, 0.787], ["O", 0.2432, 0.7832, 0.8019], ["Tb", 0.8003, 0.4613, 0.8285], ["O", 0.3239, 0.1454, 0.8153], ["Tb", 0.4449, 0.1141, 0.8587], ["O", 0.5205, 0.7183, 0.8796], ["O", 0.9759, 0.9225, 0.871], ["O", 0.0111, 0.4951, 0.6506], ["O", 0.3012, 0.1918, 0.9597], ["Tb", 0.7539, 0.4563, 0.7491], ["Tb", 0.3647, 0.8537, 0.6743], ["O", 0.4278, 0.3956, 0.7908], ["Si", 0.4684, 0.2833, 0.8049], ["O", 0.25, 0.105, 0.8765], ["Tb", 0.8859, 0.9676, 0.6882], ["O", 0.1264, 0.8176, 0.9622], ["O", 0.9638, 0.4824, 0.958], ["Si", 0.4555, 0.8218, 0.8834], ["O", 0.0005, 0.8748, 0.7006], ["Si", 0.5957, 0.1765, 0.7159], ["O", 0.3737, 0.6945, 0.6454], ["O", 0.0327, 0.1013, 0.8306], ["O", 0.4545, 0.0242, 0.7158], ["Si", 0.6737, 0.167, 0.6543], ["O", 0.6805, 0.3517, 0.9601], ["O", 0.9653, 0.658, 0.7621], ["Si", 0.1294, 0.9402, 0.8771], ["Si", 0.8984, 0.9787, 0.8483], ["Si", 0.3724, 0.4908, 0.8077], ["O", 0.8387, 0.0611, 0.8678], ["Si", 0.8652, 0.2214, 0.8681], ["O", 0.7911, 0.2522, 0.8413], ["Tb", 0.2864, 0.4852, 0.74], ["O", 0.0289, 0.8255, 0.809], ["O", 0.53, 0.026, 0.644], ["O", 0.146, 0.3195, 0.9637], ["O", 0.3497, 0.6828, 0.958], ["O", 0.7643, 0.6077, 0.7977], ["Si", 0.986, 0.2, 0.747], ["O", 0.8309, 0.6518, 0.6494], ["Tb", 0.335, 0.5011, 0.6658], ["Tb", 0.01, 0.6957, 0.6813], ["O", 0.5608, 0.4874, 0.8995], ["O", 0.1886, 0.478, 0.6981], ["Tb", 0.1175, 0.0535, 0.7872], ["O", 0.838, 0.1839, 0.9572], ["Tb", 0.552, 0.6918, 0.9309], ["O", 0.2936, 0.7359, 0.8932], ["O", 0.2103, 0.8148, 0.705], ["O", 0.8913, 0.8621, 0.7711], ["Tb", 0.4907, 0.3198, 0.9316], ["O", 0.4672, 0.0172, 0.9612], ["O", 0.5611, 0.3002, 0.7103], ["O", 0.6709, 0.8027, 0.6965], ["O", 0.5573, 0.3323, 0.8359], ["O", 0.812, 0.2407, 0.8999], ["O", 0.0339, 0.3241, 0.8742], ["O", 0.712, 0.8313, 0.9606], ["O", 0.7732, 0.5912, 0.8637], ["Tb", 0.6409, 0.1022, 0.9293], ["O", 0.8656, 0.4883, 0.7034], ["Tb", 0.9551, 0.8379, 0.9389], ["O", 0.7099, 0.6027, 0.7198], ["Si", 0.1589, 0.1914, 0.9491], ["O", 0.9204, 0.1465, 0.7144], ["O", 0.7685, 0.7241, 0.9115], ["Tb", 0.297, 0.8294, 0.9346], ["O", 0.4967, 0.9494, 0.8617], ["O", 0.2978, 0.1451, 0.6431], ["O", 0.8078, 0.5045, 0.9155], ["O", 0.1304, 0.1941, 0.7515], ["O", 0.7096, 0.2266, 0.7412], ["Si", 0.1288, 0.771, 0.8245], ["Tb", 0.6758, 0.8354, 0.783], ["O", 0.1906, 0.8261, 0.6471], ["Tb", 0.216, 0.0164, 0.7152], ["O", 0.1214, 0.8734, 0.9083], ["Si", 0.732, 0.5774, 0.897], ["O", 0.5111, 0.482, 0.6453], ["O", 0.2337, 0.4639, 0.7918], ["O", 0.0332, 0.3674, 0.746], ["O", 0.8739, 0.1092, 0.7723], ["O", 0.8571, 0.4047, 0.7872], ["O", 0.504, 0.6505, 0.8082], ["O", 0.3569, 0.4443, 0.8418], ["O", 0.1887, 0.8752, 0.8527], ["Si", 0.1693, 0.1602, 0.6555], ["O", 0.8119, 0.1617, 0.644], ["Tb", 0.6563, 0.4742, 0.6782], ["Tb", 0.0051, 0.3305, 0.9264], ["O", 0.8351, 0.6329, 0.9638], ["O", 0.5502, 0.6896, 0.7483], ["O", 0.565, 0.9524, 0.7801]]}, "definitions": "The barrier for holes is the channel's valence edge less the insulator's, and that for electrons is the insulator's conduction edge less the channel's. By our own rule, the glass's valence edge passes over one filled level for every 20 anions, which in oxides usually puts it 0.2 to 0.7 eV under the highest, and with nitrogen can put it further. Its conduction edge passes over up to as many empty levels that are spread over fewer than ten atoms.", "run_times": ["r²SCAN and HSE06 on the channel's crystal in our DFT code (4 atoms): 11 s on 16 vCPUs (Intel Xeon).", "melt, quench and vibrations of the glass with PET-MAD, 6 runs (108 atoms): 1,714 to 2,424 s each on 4 vCPUs (AMD EPYC).", "r²SCAN relaxation of the glass in our DFT code, 6 runs (108 atoms): 284 to 584 s each on 16 vCPUs (Intel Xeon).", "levels of the glass in our DFT code, once with HSE06 and twice with dielectric-dependent PBE0, 6 runs (108 atoms): 328 to 396 s each on 16 vCPUs (Intel Xeon).", "melt and quench of the insulator on the channel with PET-MAD, 10 runs (285 atoms): 568 to 1,985 s each on 16 vCPUs (AMD EPYC, Intel Xeon).", "r²SCAN relaxation of the stack in our DFT code, 10 runs (375 atoms): 320 to 768 s each on 16 vCPUs (AMD EPYC, Intel Xeon)."]}